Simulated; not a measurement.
{"formula": "Bi2Mg4O9", "space_group": "P-3c1", "property": "point defect", "of": {"defect": "W on Bi's site"}, "method": {"name": "HSE06 supercell at one k-point, with the atoms held where r²SCAN left them after a search in PBEsol, and corrected for its size", "program": "VASP 6.6.1, with our DFT code for the band gap and the permittivities, and pydefect 0.10.1 for the correction", "known_error": "Twenty donors' levels were 0.13 eV from measured ones on average, but the eight deeper than 0.1 eV were 0.3 off and the worst 1.2."}, "notes": ["Charges from +1 to −1 were calculated, in a supercell of 120 atoms whose images lie 10.6 Å apart. There, at one mean-value k-point, away from Γ, VASP relaxed ten defect structures with PBEsol, and then, with r²SCAN, the best at each charge that the defect held. A relaxation stops, often at its first step in the second functional, once it is predicted to gain under 4 meV more in the first or 8 meV in the second, and that gain is counted. One that runs out of steps may have up to 50 meV left. The size correction (after Kumagai and Oba) uses a static permittivity of 9.8 to 13.7 by axis.", "Only the nearest neighbours are listed, so longer bonds may be left out.", "In such a compound of Bi, HSE06's gap may be too wide as well as too narrow, and the levels' depths err with it.", "Spin–orbit coupling is left out, though it is strong in the 5d shell of W, so any level or spin that involves that shell is less sure.", "The remaining notes are on the crystal's structure and ground state.", "The gap in r²SCAN is typically 20 to 30% too narrow, by our tests."], "caution": "Some of these results are doubtful; see the notes after them.", "values": {"host_band_gap_eV": 2.85, "stable_charges": [1, 0], "further_charges_may_be_stable": true, "transition_levels": [{"charges": "+1/0", "above_valence_band_eV": null, "below_conduction_band_eV": null}]}, "structure": {"cell": {"a": 5.287, "c": 14.23}, "sites": [["Bi", "4c", 0, 0, 0.1406], ["Mg", "4d", "1/3", "2/3", 0.0166], ["Mg", "4d", "1/3", "2/3", 0.3124], ["O", "6f", 0.2966, 0, 0.25], ["O", "12g", 0.0298, 0.3704, 0.9163]], "relaxed_in": "r²SCAN", "starting_structure": "a calculated one from the Alexandria database"}, "ground_state": {"method": "r²SCAN", "program": "our DFT code", "energy_above_hull_meV_per_atom": 0, "magnetic_order": "none"}, "notes_on_the_results": {"notes": ["VASP then ran HSE06 on two of the defect's structures and on the perfect cell, with the atoms held. Those are the states that were stable in r²SCAN or might become so, with any other spin that lay lowest in PBEsol but that neither of the two could hold, and the hybrid hasn't tested any other charge. The valence-band top is the perfect cell's highest level, moved by r²SCAN's step from its k-point to the true top, and the gap of 2.8 eV is HSE06's by our DFT code. These values leave out spin–orbit coupling, which widens the ground state's gap by 0.04 eV.", "As the Fermi level rises through the gap, the defect's charge goes from +1 to 0. (+1/0) isn't settled: at a charge of 0, the search for a trapped electron found only one that has at most a quarter of its orbital on any one atom, and whose depth this method can't give. Such a carrier can still be a small polaron that one atom shares with its neighbours. By r²SCAN or r²SCAN+rVV10, with the self-interaction taken out, most that we examined had over two thirds of their orbital on seven atoms. It isn't known whether the defect can turn negative.", "Counting from the valence-band top, the study from r²SCAN's energies, in the same gap, has (+1/0) not settled.", "At a charge of +1, it has 6 O at 1.82 to 2.10 Å, where Bi had 6 O at 2.05 to 2.21 Å.", "In HSE06 some of the charge is in a band at a charge of 0, so that state is left out.", "Where W has a partly filled d or f shell, its levels are less sure, since its structures and spins come from semilocal functionals, and a hybrid too can misplace such a shell. At a charge of −1 the extra electrons spread widely from each of the search's usual starting structures that settled in PBEsol, whose conduction band lies too low. So four distorted starting structures were relaxed again at a k-point where that band lies 0.49 eV higher. None gave a settled structure with those electrons localised in the gap. A DX centre isn't ruled out.", "These further numbers aren't settled. A state at a charge of 0 isn't counted, since some of the charge is in a band. If it is counted, then by HSE06's own states, at +1 and 0, (+1/0) lies 0.22 eV inside the conduction band. The energy of an electron in a wide orbital depends on the cell. At its one k-point, the perfect crystal's lowest empty level lies 0.34 eV above the conduction-band bottom, and the electron gains up to 0.09 eV by exchange with itself."]}, "run_times": {"this_property": ["Our DFT code, HSE06 single point with band energies (30 atoms, 36 k-points, bands at 1 k-point): 78 s on 16 vCPUs (AMD EPYC).", "Our DFT code, r²SCAN single point with band energies (30 atoms, 72 k-points, bands at 4 k-points): 20 s on 4 vCPUs (AMD EPYC).", "Our DFT code, r²SCAN DFPT Γ-point phonons, permittivity and Born charges with their ground state (30 atoms, 50 k-points, further k-points of its own for the field's response): 2.0 min on 16 vCPUs (AMD EPYC).", "pydefect, finite-size charge corrections, 13 runs: 2 to 4 s each on 4 vCPUs, summing to 35 s.", "Its runs, timed or not, include those on the perfect crystal, and the semilocal search for the defect's structures."]}}